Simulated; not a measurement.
{"material": "amorphous SiO₂/largely crystalline HfO₂ with an oxide layer of 75% Ba and 25% La", "family": "dipole layers between amorphous silica and largely crystalline hafnia", "design": {"dopant": "Ba", "codopant": "La", "share": 25}, "added_cations_1e14_per_cm2": {"Ba": 5.44, "La": 1.81}, "method": "Learned potentials made this structure. NEP89 quenched the two films, and PET-MAD relaxed them, and then, with every mass set to 25 u, melted the middle of the stack at 5000 K, held it at 3200 K for 4.5 ps, cooled it to 1400 K in 9 ps and then to 100 K, and relaxed it. r²SCAN at 500 eV (PAW, Γ point, dipole correction) then relaxed it for up to 12 steps, towards 0.12 eV/Å. Atoms tagged 0 stayed where the potentials put them, and those tagged 2 moved as one body. The undoped stacks' and crystalline oxides' values were calculated beforehand in the DFT code, with the same PAW files. A threshold shift is the vacuum step of a blank, which is the same stack with a layer of HfO₂, less this stack's.", "check_against_measurements": "This method missed its check: for six elements, differences between mean shifts were 0.32 V off, where 0.25 was allowed and predicting no change gives 0.44. That supports a large change's direction, and not its size. The other quantities are unchecked. No measured shift was compared for Ba.", "limits": "There is no silicon channel, gate metal or fixed charge, and the layer was put at the interface by hand. The potentials have no explicit long-range electrostatics. PET-MAD's energies favour large dipoles more than r²SCAN's do, so it probably exaggerates differences between layers. The slab's free faces can set its gap. The melt's height is fixed by an assumed volume for each oxide, which the added thickness mostly repeats.", "note": "This is one small glass. Its step scatters from glass to glass by 0.6 to 1.2 V, depending on the layer, so only the mean of many is a prediction. A state's shares are as the DFT code divides it among the atoms, and another division would give other shares.", "zero_of_the_shifts": "The blank only adds HfO₂ to HfO₂, which should shift nothing, yet its vacuum step lies 0.26 ± 0.05 V from that of the stack with no layer, for an unknown cause. So the zero of these shifts is unsure by about that much, and those from the blank were mostly more negative than the measured ones.", "threshold_shift_of_all_cells_V": {"mean": -1.266, "standard_error": 0.076, "cells": 128, "mean_from_the_stack_with_no_layer": -1.001}, "r2SCAN": {"vacuum_step_hafnia_less_silica_eV": 0.604, "slab_gap_eV": 3.465, "highest_filled_state_shares": {"O": 0.95, "Si": 0.0, "Hf": 0.04, "Ba": 0.0, "La": 0.0}, "lowest_empty_state_shares": {"O": 0.62, "Si": 0.17, "Hf": 0.01, "Ba": 0.19, "La": 0.02}, "threshold_shift_V": -1.4, "largest_force_left_eV_per_angstrom": 0.08, "dopants": {"Ba": {"effective_coordination_number": 4.54, "oxygen_bond_angstrom": 2.628, "share_of_its_oxygens_on_Si": 0.55, "share_of_its_oxygens_on_Hf": 0.45}, "La": {"effective_coordination_number": 4.58, "oxygen_bond_angstrom": 2.367, "share_of_its_oxygens_on_Si": 0.25, "share_of_its_oxygens_on_Hf": 0.5}}, "Si_O_Si_bridges": 43, "oxygens_on_one_Si": 10, "O_O_bonds": 0}, "structure_from_the_learned_potentials": {"cell_angstrom": [10.5, 10.5, 30.0], "elements": "O Si O O Si O O O Si O O O Si Si O O Si O O Si Si Si O O O O O O O Si Si O O Si O Si Si O Si O O O O O O O Si O O Si O Si O Si O Si O O O Si O O O Si O O Si Si O O O O O O Hf O O Hf O Hf O Hf O O Hf O O O O O O Hf O O Hf Hf O O Hf O Hf O O O O O O Hf Hf Hf O Hf O Hf Hf O Hf O O O O Hf O O O Hf Hf O O Hf O O O Hf O O Hf O O O Hf O O O Ba La O O O O La O Ba O O Ba O O Ba Ba Ba", "tags": "11101001111001111000000001101101110011010000100011111010011010010000101122212222121121212211212111112211211111222112112211221221122212111222122111111111111111111", "positions_angstrom": [[3.499, 5.671, 11.761], [8.507, 0.196, 11.896], [5.958, 6.13, 9.405], [5.727, 4.44, 7.527], [5.258, 7.609, 17.031], [9.86, 3.636, 6.127], [4.069, 10.345, 7.866], [7.742, 7.796, 10.761], [1.55, 4.404, 13.781], [6.922, 3.836, 9.966], [8.036, 7.133, 13.45], [3.89, 1.062, 5.523], [5.192, 7.603, 6.311], [4.679, 1.021, 11.162], [1.014, 4.481, 9.992], [3.248, 5.714, 9.158], [1.654, 5.874, 9.423], [2.062, 2.992, 5.876], [9.553, 6.292, 6.285], [6.739, 4.906, 8.685], [4.602, 10.347, 6.321], [10.162, 10.208, 6.753], [0.714, 2.523, 8.063], [4.682, 3.587, 5.439], [3.867, 2.398, 7.782], [2.949, 8.093, 12.476], [4.87, 2.023, 12.352], [0.279, 1.008, 5.956], [8.834, 2.209, 9.103], [8.501, 8.69, 9.627], [3.622, 2.554, 6.162], [4.3, 8.005, 10.188], [5.574, 1.166, 9.75], [7.319, 8.014, 12.361], [6.201, 0.14, 6.488], [4.479, 6.776, 9.155], [2.275, 6.61, 12.062], [0.508, 1.883, 10.527], [4.22, 1.172, 8.808], [3.281, 1.119, 10.189], [7.399, 4.626, 5.551], [4.439, 8.884, 5.613], [8.222, 4.952, 7.998], [5.248, 6.187, 5.517], [5.677, 7.701, 12.441], [1.017, 6.368, 7.993], [5.783, 4.693, 5.934], [9.318, 7.638, 8.621], [1.421, 6.929, 10.673], [0.38, 3.466, 11.076], [5.247, 8.0, 18.696], [4.407, 8.41, 11.742], [9.651, 0.615, 12.908], [8.778, 4.847, 6.452], [7.422, 9.667, 12.564], [7.301, 9.563, 6.991], [8.658, 9.953, 6.212], [1.14, 3.418, 12.486], [1.306, 5.974, 13.216], [10.303, 7.266, 7.377], [7.725, 1.566, 11.378], [10.142, 0.188, 8.307], [4.367, 7.405, 7.682], [8.125, 2.819, 10.415], [7.586, 9.566, 8.594], [0.325, 8.695, 6.723], [10.347, 1.604, 9.075], [0.586, 2.57, 6.448], [9.268, 3.706, 11.214], [6.732, 8.081, 6.588], [9.205, 9.846, 10.622], [4.545, 10.026, 11.858], [8.783, 9.504, 22.546], [5.284, 6.781, 22.746], [1.785, 8.255, 24.131], [8.691, 7.897, 18.886], [3.526, 1.859, 24.555], [0.031, 0.418, 23.025], [5.277, 4.251, 22.549], [0.031, 5.667, 23.032], [7.871, 1.016, 15.546], [5.286, 8.254, 24.136], [3.472, 5.412, 20.885], [3.494, 1.205, 17.024], [7.032, 0.417, 23.032], [3.581, 8.123, 20.651], [7.03, 1.856, 24.56], [7.057, 2.9, 20.732], [0.034, 9.55, 24.498], [1.782, 6.78, 22.744], [8.606, 0.068, 18.925], [8.847, 4.044, 20.378], [1.781, 1.531, 22.739], [1.378, 0.215, 14.715], [8.778, 3.003, 24.136], [1.806, 9.238, 20.435], [3.592, 0.167, 20.868], [8.774, 5.386, 18.806], [7.046, 1.48, 19.331], [5.266, 5.446, 19.032], [1.778, 3.002, 24.133], [7.037, 9.55, 24.509], [1.724, 2.643, 18.76], [1.817, 5.386, 18.823], [3.534, 7.111, 24.555], [6.737, 6.868, 17.017], [3.53, 2.912, 20.524], [5.279, 4.011, 20.425], [0.024, 1.391, 19.091], [3.491, 6.668, 19.204], [0.03, 1.856, 24.556], [3.532, 5.667, 23.03], [8.783, 6.781, 22.744], [3.627, 1.405, 19.076], [1.732, 4.013, 20.389], [8.781, 1.534, 22.743], [0.039, 6.779, 18.915], [1.879, 7.954, 18.775], [3.536, 9.553, 24.507], [0.035, 7.108, 24.56], [0.03, 2.871, 20.627], [8.763, 9.241, 20.443], [5.289, 9.501, 22.55], [5.282, 1.53, 22.746], [7.096, 5.402, 20.871], [8.785, 8.254, 24.133], [7.031, 5.666, 23.034], [0.031, 5.406, 20.809], [1.892, 0.102, 18.97], [3.531, 0.417, 23.029], [7.022, 4.299, 24.51], [1.788, 9.502, 22.546], [3.914, 6.675, 17.044], [5.278, 3.005, 24.135], [7.022, 0.175, 20.937], [0.007, 0.156, 20.808], [5.281, 9.314, 20.432], [8.772, 4.253, 22.552], [7.036, 7.107, 24.561], [1.778, 4.252, 22.55], [7.073, 6.616, 19.193], [0.024, 4.299, 24.506], [3.527, 4.302, 24.507], [5.382, 2.671, 18.791], [9.018, 5.822, 15.536], [2.05, 9.891, 16.681], [3.061, 4.159, 14.234], [0.477, 4.056, 14.949], [10.37, 7.201, 16.966], [0.086, 0.7, 17.126], [9.989, 1.629, 15.105], [8.774, 2.583, 18.818], [2.956, 4.034, 16.785], [5.389, 0.173, 18.94], [5.213, 8.896, 16.082], [5.477, 0.672, 15.05], [6.958, 8.119, 20.63], [0.048, 8.145, 20.511], [8.412, 9.232, 16.698], [1.521, 10.472, 12.274], [5.275, 4.514, 12.668]]}, "structure_after_r2SCAN": {"cell_angstrom": [10.5, 10.5, 30.0], "elements": "O Si O O Si O O O Si O O O Si Si O O Si O O Si Si Si O O O O O O O Si Si O O Si O Si Si O Si O O O O O O O Si O O Si O Si O Si O Si O O O Si O O O Si O O Si Si O O O O O O Hf O O Hf O Hf O Hf O O Hf O O O O O O Hf O O Hf Hf O O Hf O Hf O O O O O O Hf Hf Hf O Hf O Hf Hf O Hf O O O O Hf O O O Hf Hf O O Hf O O O Hf O O Hf O O O Hf O O O Ba La O O O O La O Ba O O Ba O O Ba Ba Ba", "tags": "11101001111001111000000001101101110011010000100011111010011010010000101122212222121121212211212111112211211111222112112211221221122212111222122111111111111111111", "positions_angstrom": [[3.67, 5.824, 11.588], [8.566, 0.186, 11.884], [5.964, 6.13, 9.394], [5.727, 4.44, 7.527], [5.43, 8.237, 16.697], [9.86, 3.636, 6.127], [4.069, 10.345, 7.866], [7.768, 7.794, 10.732], [1.699, 4.583, 13.671], [6.933, 3.832, 9.956], [8.04, 6.998, 13.354], [3.89, 1.062, 5.523], [5.192, 7.603, 6.311], [4.771, 1.119, 11.13], [1.0, 4.541, 9.998], [3.262, 5.693, 9.08], [1.685, 5.895, 9.398], [2.062, 2.992, 5.876], [9.553, 6.292, 6.285], [6.739, 4.906, 8.685], [4.602, 10.347, 6.321], [10.162, 10.208, 6.753], [0.714, 2.523, 8.063], [4.682, 3.587, 5.439], [3.867, 2.398, 7.782], [3.06, 8.201, 12.389], [4.988, 2.185, 12.25], [0.279, 1.008, 5.956], [8.838, 2.207, 9.096], [8.517, 8.697, 9.62], [3.622, 2.554, 6.162], [4.374, 8.078, 10.115], [5.609, 1.217, 9.677], [7.373, 7.991, 12.34], [6.201, 0.14, 6.488], [4.479, 6.776, 9.155], [2.431, 6.727, 11.937], [0.526, 1.933, 10.509], [4.22, 1.172, 8.808], [3.324, 1.165, 10.198], [7.399, 4.626, 5.551], [4.439, 8.884, 5.613], [8.222, 4.952, 7.998], [5.248, 6.187, 5.517], [5.731, 7.743, 12.385], [1.017, 6.368, 7.993], [5.783, 4.693, 5.934], [9.318, 7.638, 8.621], [1.532, 7.026, 10.575], [0.379, 3.508, 11.07], [5.438, 8.653, 18.345], [4.514, 8.509, 11.668], [9.733, 0.631, 12.84], [8.778, 4.847, 6.452], [7.549, 9.623, 12.588], [7.301, 9.563, 6.991], [8.658, 9.953, 6.212], [1.118, 3.521, 12.492], [1.45, 6.109, 13.063], [10.303, 7.266, 7.377], [7.739, 1.531, 11.358], [10.142, 0.188, 8.307], [4.367, 7.405, 7.682], [8.124, 2.803, 10.415], [7.586, 9.566, 8.594], [0.325, 8.695, 6.723], [10.347, 1.604, 9.075], [0.586, 2.57, 6.448], [9.259, 3.702, 11.211], [6.732, 8.081, 6.588], [9.237, 9.854, 10.583], [4.701, 10.114, 11.779], [9.001, 10.185, 22.195], [5.502, 7.462, 22.394], [2.003, 8.937, 23.78], [8.909, 8.541, 18.571], [3.744, 2.541, 24.203], [0.249, 1.1, 22.673], [5.495, 4.933, 22.197], [0.249, 6.349, 22.68], [8.056, 1.665, 15.301], [5.504, 8.936, 23.784], [3.688, 6.077, 20.536], [3.693, 1.834, 16.725], [7.25, 1.098, 22.681], [3.796, 8.788, 20.305], [7.248, 2.538, 24.209], [7.273, 3.56, 20.363], [0.252, 10.232, 24.147], [2.0, 7.462, 22.392], [8.812, 0.715, 18.574], [9.052, 4.699, 20.027], [1.999, 2.213, 22.388], [1.595, 0.558, 14.44], [8.996, 3.685, 23.784], [2.02, 9.893, 20.116], [3.824, 0.836, 20.523], [8.958, 6.025, 18.421], [7.266, 2.137, 18.964], [5.479, 6.102, 18.692], [1.996, 3.684, 23.781], [7.255, 10.232, 24.157], [1.932, 3.29, 18.439], [2.026, 6.043, 18.501], [3.752, 7.792, 24.203], [6.925, 7.532, 16.674], [3.742, 3.583, 20.179], [5.498, 4.67, 20.082], [0.234, 2.033, 18.759], [3.698, 7.32, 18.878], [0.248, 2.537, 24.205], [3.75, 6.349, 22.678], [9.001, 7.463, 22.393], [3.837, 2.055, 18.769], [1.935, 4.668, 20.06], [8.999, 2.215, 22.391], [0.258, 7.433, 18.615], [2.084, 8.617, 18.427], [3.754, 10.234, 24.155], [0.253, 7.79, 24.208], [0.233, 3.532, 20.289], [8.969, 9.912, 20.105], [5.507, 10.183, 22.198], [5.5, 2.211, 22.395], [7.32, 6.067, 20.514], [9.003, 8.936, 23.781], [7.249, 6.348, 22.682], [0.224, 6.076, 20.436], [2.111, 0.761, 18.667], [3.749, 1.099, 22.678], [7.24, 4.98, 24.158], [2.006, 10.184, 22.194], [4.107, 7.278, 16.715], [5.496, 3.686, 23.783], [7.237, 0.845, 20.577], [0.212, 0.823, 20.461], [5.497, 9.985, 20.09], [8.99, 4.935, 22.2], [7.254, 7.788, 24.209], [1.996, 4.933, 22.198], [7.269, 7.288, 18.87], [0.242, 4.98, 24.154], [3.745, 4.984, 24.155], [5.584, 3.338, 18.431], [9.118, 6.056, 15.651], [2.318, 10.399, 16.447], [3.239, 4.334, 14.006], [0.713, 4.376, 14.93], [10.56, 7.763, 16.649], [0.303, 1.221, 16.827], [10.207, 2.059, 14.805], [9.0, 3.243, 18.46], [3.177, 4.626, 16.564], [5.612, 0.826, 18.577], [5.276, 9.514, 15.751], [5.577, 1.338, 14.962], [7.156, 8.785, 20.286], [0.268, 8.818, 20.181], [8.68, 9.784, 16.344], [1.574, 10.462, 12.146], [5.45, 4.714, 12.626]]}, "run_times": ["melt and quench of 2 cells with the learned potential PET-MAD, 64 runs (161 atoms): 2,527 to 5,559 s each on 4 vCPUs (AMD EPYC, Intel Xeon).", "r²SCAN relaxation, 128 runs (161 atoms): 138 to 1,475 s each on 16 vCPUs (AMD EPYC, Intel Xeon).", "HSE06 single point, 4 runs (161 atoms): 414 to 770 s each on 16 vCPUs (AMD EPYC, Intel Xeon)."]}